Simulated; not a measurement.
{"formula": "Y2VO4(PO4)", "space_group": "I-4m2", "property": "elastic stiffness", "method": {"name": "r²SCAN, from the stresses under strains of about 1% with the atoms relaxed, at 0 K", "program": "dft", "known_error": "In our tests of r²SCAN on semiconductors and insulators without moments, the bulk modulus was typically 6% from the measured one (167 crystals), and the shear modulus 4%, mostly too high (57)."}, "notes": ["The constants are the independent ones, in Voigt's notation, with x along a and y in the plane of a and b.", "The first three moduli are a polycrystal's, as Hill's means of Reuss's and Voigt's bounds, and they give the sound speeds and the Debye temperature. The hydrostatic bulk modulus is a single crystal's, in the limit of zero pressure. The minimum conductivity is Cahill's estimate of what vibrations alone would carry in the same solid fully disordered, at high temperature, and isn't the crystal's.", "An elastically stable crystal can still have unstable vibrations.", "The remaining notes are on the crystal's structure and ground state.", "In our tests on thirteen oxides of pentavalent V, the gap in r²SCAN was from 13% narrower than the measured one to 30% wider, and more often wider."], "caution": "Some of these results are doubtful; see the notes after them.", "structure": {"cell": {"a": 7.03, "c": 6.154}, "sites": [["Y", "2a", 0, 0, 0], ["Y", "2c", 0, 0.5, 0.25], ["V", "2b", 0, 0, 0.5], ["P", "2d", 0, 0.5, 0.75], ["O", "8i", 0.1846, 0, 0.6786], ["O", "8i", 0.3275, 0, 0.0938]], "relaxed_in": "r²SCAN", "starting_structure": "a calculated one, made by putting other elements into a structure from the Materials Project or the Crystallography Open Database and relaxing it with the learned potential PET-OMat"}, "values": {"bulk_modulus_GPa": 142, "shear_modulus_GPa": 56.6, "young_modulus_GPa": 150, "poisson_ratio": 0.32, "elastically_stable": true, "elastic_constants_GPa": {"C11": 256, "C12": 40.7, "C13": 92.0, "C33": 351, "C44": 56.5, "C66": 17.3}, "density_g_per_cm3": 4.23, "hydrostatic_bulk_modulus_GPa": 138, "bulk_modulus_bounds_GPa": [138, 146], "shear_modulus_bounds_GPa": [44.5, 68.6], "universal_anisotropy_index": 2.8, "bulk_over_shear_modulus": 2.51, "young_moduli_along_x_y_z_GPa": [231, 231, 294], "linear_compressibilities_along_x_y_z_per_TPa": [2.97, 2.97, 1.29], "longitudinal_sound_speed_km_per_s": 7.17, "transverse_sound_speed_km_per_s": 3.66, "mean_sound_speed_km_per_s": 4.1, "debye_temperature_K": 523, "minimum_lattice_thermal_conductivity_W_per_m_K": 1.5}, "ground_state": {"method": "r²SCAN", "program": "dft", "energy_above_hull_meV_per_atom": 6, "magnetic_order": "none"}, "notes_on_the_results": {"notes": ["The crystal is so anisotropic that its polycrystal's shear modulus, and what follows from that, is only a rough guide."]}, "run_times": {"this_property": ["r²SCAN relaxation in a fixed cell for the elastic constants, 2 runs (12 atoms, 5×5×5 k-mesh): 13 s (5 steps) and 13 s (6 steps) on 16 vCPUs (AMD EPYC).", "r²SCAN relaxation in a fixed cell for the elastic constants, 2 runs (12 atoms, 5×5×5 k-mesh, 4 steps): 22 to 30 s each on 4 vCPUs (AMD EPYC).", "Together these used 10 vCPU-minutes."]}}